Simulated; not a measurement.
{"material": "amorphous SiO₂/largely crystalline HfO₂ with an oxide layer of 75% Pa and 25% Nb", "family": "dipole layers between amorphous silica and largely crystalline hafnia", "design": {"dopant": "Nb", "codopant": "Pa", "share": 75}, "added_cations_1e14_per_cm2": {"Nb": 1.81, "Pa": 5.44}, "method": "Learned potentials made this structure. NEP89 quenched the two films, and PET-MAD relaxed them, and then, with every mass set to 25 u, melted the middle of the stack at 5000 K, held it at 3200 K for 4.5 ps, cooled it to 1400 K in 9 ps and then to 100 K, and relaxed it. r²SCAN at 500 eV (PAW, Γ point, dipole correction) then relaxed it for up to 12 steps, towards 0.12 eV/Å. Atoms tagged 0 stayed where the potentials put them, and those tagged 2 moved as one body. The undoped stacks' and crystalline oxides' values were calculated beforehand in the DFT code, with the same PAW files. A threshold shift is the vacuum step of a blank, which is the same stack with a layer of HfO₂, less this stack's.", "check_against_measurements": "This method missed its check: for six elements, differences between mean shifts were 0.32 V off, where 0.25 was allowed and predicting no change gives 0.44. That supports a large change's direction, and not its size. The other quantities are unchecked. No measured shift was compared for Nb. No measured shift was compared for Pa.", "limits": "There is no silicon channel, gate metal or fixed charge, and the layer was put at the interface by hand. The potentials have no explicit long-range electrostatics. PET-MAD's energies favour large dipoles more than r²SCAN's do, so it probably exaggerates differences between layers. The slab's free faces can set its gap. The melt's height is fixed by an assumed volume for each oxide, which the added thickness mostly repeats.", "note": "This is one small glass. Its step scatters from glass to glass by 0.6 to 1.2 V, depending on the layer, so only the mean of many is a prediction. A state's shares are as the DFT code divides it among the atoms, and another division would give other shares.", "zero_of_the_shifts": "The blank only adds HfO₂ to HfO₂, which should shift nothing, yet its vacuum step lies 0.26 ± 0.05 V from that of the stack with no layer, for an unknown cause. So the zero of these shifts is unsure by about that much, and those from the blank were mostly more negative than the measured ones. This layer's mean shift is negative from the blank and positive from the stack with no layer, so the calculation doesn't show which way it moves a threshold.", "threshold_shift_of_all_cells_V": {"mean": -0.155, "standard_error": 0.06, "cells": 128, "mean_from_the_stack_with_no_layer": 0.11}, "r2SCAN": {"vacuum_step_hafnia_less_silica_eV": -1.501, "slab_gap_eV": 2.694, "highest_filled_state_shares": {"O": 0.94, "Si": 0.0, "Hf": 0.04, "Nb": 0.0, "Pa": 0.01}, "lowest_empty_state_shares": {"O": 0.09, "Si": 0.0, "Hf": 0.01, "Nb": 0.0, "Pa": 0.9}, "threshold_shift_V": 0.355, "largest_force_left_eV_per_angstrom": 0.112, "dopants": {"Nb": {"effective_coordination_number": 4.7, "oxygen_bond_angstrom": 1.92, "share_of_its_oxygens_on_Si": 0.3, "share_of_its_oxygens_on_Hf": 0.6}, "Pa": {"effective_coordination_number": 4.65, "oxygen_bond_angstrom": 2.147, "share_of_its_oxygens_on_Si": 0.31, "share_of_its_oxygens_on_Hf": 0.62}}, "Si_O_Si_bridges": 41, "oxygens_on_one_Si": 14, "O_O_bonds": 0}, "structure_from_the_learned_potentials": {"cell_angstrom": [10.5, 10.5, 30.0], "elements": "O O O O O O O O O Si O O Si Si O Si Si Si O O O O O O O Si O O O O O Si O O O O O O O O O O Si Si Si O Si O O O Si O O O Si Si O O Si Si Si O Si O Si Si O O Si O Si Si O Hf O O Hf Hf Hf O O Hf Hf O O O O Hf O O O O Hf Hf Hf Hf Hf O O O O Hf Hf O O O Hf O Hf O O O Hf Hf O O Hf O O Hf O Hf O O O Hf Hf O O O O O O Hf O O O O O O O O O O O Nb Nb Pa Pa O O Pa O O O O O Pa O O O Pa O O Pa O O O O O O O", "tags": "0110111011010100010100100010011100100001110011011111110100010000010011112111221212211112112211111122211222221222112122222212122111112212221211111111111111111111111111111111", "positions_angstrom": [[2.528, 2.356, 7.81], [2.62, 7.179, 11.086], [10.443, 0.541, 10.559], [9.384, 2.866, 5.537], [1.085, 7.79, 13.046], [9.331, 4.854, 12.28], [6.076, 3.043, 16.197], [5.701, 1.542, 8.195], [3.839, 1.752, 9.894], [1.461, 7.397, 9.966], [9.777, 0.232, 5.807], [0.468, 6.192, 10.457], [1.121, 2.605, 8.584], [0.882, 1.557, 11.379], [4.651, 5.591, 5.267], [5.046, 5.304, 8.422], [5.757, 1.38, 6.582], [9.847, 9.744, 9.844], [10.267, 6.33, 7.623], [10.384, 2.413, 12.349], [6.161, 8.542, 7.925], [0.676, 4.146, 8.427], [5.818, 5.49, 14.002], [8.3, 8.687, 6.255], [2.06, 7.514, 8.408], [2.782, 2.344, 6.191], [1.44, 2.861, 14.416], [6.246, 7.569, 5.482], [6.214, 5.723, 7.39], [8.436, 9.532, 10.589], [0.531, 8.691, 10.113], [9.47, 5.89, 11.064], [2.756, 3.814, 5.503], [6.211, 10.37, 6.108], [6.023, 1.749, 10.69], [10.495, 1.789, 7.742], [9.468, 9.701, 8.261], [2.093, 6.323, 6.098], [4.251, 1.66, 5.969], [4.905, 9.722, 9.698], [1.344, 2.502, 10.157], [6.496, 7.785, 10.495], [6.706, 8.83, 6.428], [8.045, 3.649, 6.124], [2.161, 6.666, 12.584], [3.484, 6.584, 13.492], [3.29, 5.213, 6.086], [7.02, 8.917, 12.757], [8.8, 1.532, 15.919], [4.683, 6.784, 9.12], [4.288, 5.603, 14.487], [5.323, 4.171, 9.536], [8.079, 7.952, 16.575], [8.753, 7.213, 11.625], [1.117, 7.121, 7.137], [4.84, 2.946, 10.492], [1.428, 1.684, 5.542], [7.371, 4.934, 5.295], [9.78, 4.975, 8.389], [0.432, 8.094, 14.505], [6.162, 5.963, 5.784], [6.855, 2.518, 6.147], [9.676, 9.382, 6.691], [8.59, 4.231, 7.564], [10.389, 1.69, 6.111], [5.49, 8.184, 9.324], [3.717, 4.89, 7.616], [0.492, 8.458, 6.445], [6.098, 9.638, 13.874], [8.867, 5.252, 9.709], [5.157, 0.826, 9.576], [7.67, 8.38, 11.408], [3.626, 9.068, 24.733], [8.567, 9.928, 15.912], [3.598, 7.903, 20.963], [3.711, 5.397, 21.091], [1.877, 2.667, 24.302], [1.878, 7.916, 24.3], [3.642, 9.262, 19.505], [7.129, 6.627, 24.669], [10.239, 2.617, 19.718], [3.626, 5.252, 23.202], [5.378, 7.915, 24.301], [0.098, 5.454, 21.113], [5.651, 8.448, 14.931], [3.646, 2.771, 20.606], [5.79, 2.735, 18.779], [0.131, 0.002, 23.202], [8.619, 8.551, 19.65], [5.087, 0.319, 18.985], [0.125, 3.818, 24.726], [5.376, 9.382, 22.913], [0.125, 9.499, 19.333], [5.272, 1.653, 20.62], [7.125, 9.776, 19.247], [9.133, 6.743, 20.591], [5.216, 6.635, 20.601], [4.177, 6.291, 16.005], [0.128, 6.628, 24.669], [3.629, 1.378, 24.675], [1.878, 4.132, 22.911], [2.33, 7.064, 16.896], [1.968, 6.393, 20.538], [8.88, 9.386, 22.909], [1.88, 1.405, 22.721], [8.881, 6.657, 22.715], [8.877, 2.665, 24.295], [0.128, 9.07, 24.726], [8.767, 1.749, 20.721], [7.125, 3.816, 24.722], [5.374, 1.403, 22.715], [7.129, 1.376, 24.666], [2.324, 3.367, 16.117], [7.071, 4.357, 19.178], [5.377, 6.654, 22.717], [1.686, 8.282, 15.515], [5.376, 2.666, 24.296], [8.877, 4.135, 22.907], [8.883, 1.406, 22.713], [0.127, 5.251, 23.2], [1.88, 6.654, 22.717], [7.128, 10.5, 23.2], [8.414, 3.513, 17.799], [3.628, 3.819, 24.728], [6.765, 9.968, 17.267], [7.126, 5.252, 23.2], [3.628, 0.001, 23.206], [7.199, 3.044, 20.781], [5.747, 8.318, 19.486], [7.382, 5.484, 16.144], [9.445, 4.082, 14.856], [3.908, 0.111, 21.085], [1.88, 9.38, 22.909], [8.879, 7.918, 24.297], [8.176, 1.097, 18.915], [3.627, 6.627, 24.672], [0.128, 1.377, 24.672], [5.375, 4.133, 22.906], [0.425, 7.84, 20.437], [7.128, 9.068, 24.726], [8.668, 5.777, 18.88], [1.842, 4.654, 19.337], [3.325, 2.604, 17.751], [7.146, 5.762, 20.986], [3.72, 1.52, 15.446], [9.459, 1.969, 17.557], [0.171, 3.924, 13.424], [7.158, 3.931, 14.586], [1.922, 2.683, 19.545], [6.104, 2.615, 13.534], [1.472, 5.182, 12.796], [9.398, 6.041, 16.764], [5.675, 5.746, 18.768], [1.655, 5.208, 16.442], [4.143, 8.626, 17.368], [1.948, 10.282, 19.074], [0.756, 2.56, 17.298], [5.874, 7.616, 16.823], [4.853, 10.471, 13.257], [10.218, 0.153, 20.891], [0.267, 7.297, 17.599], [5.211, 1.497, 17.107], [7.05, 0.304, 21.042], [10.092, 6.734, 14.9], [3.914, 1.915, 13.328], [2.151, 1.114, 12.28], [2.581, 7.368, 18.841], [7.044, 0.097, 14.75], [3.712, 4.098, 14.695], [4.154, 3.469, 11.841], [9.881, 9.308, 14.574], [9.832, 10.34, 17.585]]}, "structure_after_r2SCAN": {"cell_angstrom": [10.5, 10.5, 30.0], "elements": "O O O O O O O O O Si O O Si Si O Si Si Si O O O O O O O Si O O O O O Si O O O O O O O O O O Si Si Si O Si O O O Si O O O Si Si O O Si Si Si O Si O Si Si O O Si O Si Si O Hf O O Hf Hf Hf O O Hf Hf O O O O Hf O O O O Hf Hf Hf Hf Hf O O O O Hf Hf O O O Hf O Hf O O O Hf Hf O O Hf O O Hf O Hf O O O Hf Hf O O O O O O Hf O O O O O O O O O O O Nb Nb Pa Pa O O Pa O O O O O Pa O O O Pa O O Pa O O O O O O O", "tags": "0110111011010100010100100010011100100001110011011111110100010000010011112111221212211112112211111122211222221222112122222212122111112212221211111111111111111111111111111111", "positions_angstrom": [[2.528, 2.356, 7.81], [2.753, 7.272, 11.038], [10.583, 0.509, 10.679], [9.384, 2.866, 5.537], [1.491, 8.045, 13.094], [9.548, 4.86, 12.376], [6.672, 3.229, 16.224], [5.701, 1.542, 8.195], [3.882, 1.776, 9.897], [1.526, 7.412, 9.974], [9.777, 0.232, 5.807], [0.579, 6.197, 10.514], [1.121, 2.605, 8.584], [1.08, 1.553, 11.425], [4.651, 5.591, 5.267], [5.046, 5.304, 8.422], [5.757, 1.38, 6.582], [9.925, 9.781, 9.848], [10.267, 6.33, 7.623], [10.691, 2.465, 12.474], [6.161, 8.542, 7.925], [0.676, 4.146, 8.427], [6.194, 5.756, 14.024], [8.3, 8.687, 6.255], [2.06, 7.514, 8.408], [2.782, 2.344, 6.191], [1.94, 3.022, 14.415], [6.246, 7.569, 5.482], [6.214, 5.723, 7.39], [8.526, 9.543, 10.605], [0.564, 8.68, 10.098], [9.591, 5.871, 11.113], [2.756, 3.814, 5.503], [6.211, 10.37, 6.108], [6.075, 1.739, 10.68], [10.495, 1.789, 7.742], [9.468, 9.701, 8.261], [2.093, 6.323, 6.098], [4.251, 1.66, 5.969], [4.942, 9.721, 9.728], [1.381, 2.503, 10.153], [6.585, 7.786, 10.462], [6.706, 8.83, 6.428], [8.045, 3.649, 6.124], [2.454, 6.843, 12.592], [3.828, 6.737, 13.437], [3.29, 5.213, 6.086], [7.1, 8.918, 12.72], [9.208, 1.715, 16.025], [4.711, 6.778, 9.143], [4.655, 5.846, 14.502], [5.35, 4.168, 9.525], [8.535, 8.137, 16.675], [8.81, 7.175, 11.644], [1.117, 7.121, 7.137], [4.908, 2.94, 10.485], [1.428, 1.684, 5.542], [7.371, 4.934, 5.295], [9.78, 4.975, 8.389], [0.932, 8.352, 14.585], [6.162, 5.963, 5.784], [6.855, 2.518, 6.147], [9.676, 9.382, 6.691], [8.59, 4.231, 7.564], [10.389, 1.69, 6.111], [5.524, 8.18, 9.335], [3.717, 4.89, 7.616], [0.492, 8.458, 6.445], [6.484, 9.799, 13.915], [8.961, 5.214, 9.776], [5.183, 0.825, 9.581], [7.759, 8.368, 11.382], [4.166, 9.262, 24.786], [9.004, 10.129, 15.968], [4.141, 8.121, 21.007], [4.267, 5.616, 21.13], [2.417, 2.862, 24.356], [2.418, 8.111, 24.353], [4.174, 9.485, 19.572], [7.669, 6.822, 24.722], [10.753, 2.796, 19.761], [4.166, 5.447, 23.255], [5.917, 8.11, 24.354], [0.607, 5.654, 21.168], [6.065, 8.691, 15.069], [4.153, 2.948, 20.675], [6.271, 3.031, 18.842], [0.671, 0.197, 23.255], [9.123, 8.774, 19.749], [5.584, 0.6, 19.019], [0.665, 4.012, 24.779], [5.916, 9.577, 22.966], [0.654, 9.654, 19.367], [5.811, 1.89, 20.688], [7.67, 10.005, 19.264], [9.662, 6.959, 20.659], [5.741, 6.871, 20.657], [4.582, 6.553, 16.008], [0.668, 6.823, 24.722], [4.169, 1.572, 24.728], [2.418, 4.326, 22.964], [2.78, 7.289, 16.969], [2.474, 6.543, 20.6], [9.42, 9.581, 22.962], [2.42, 1.6, 22.774], [9.421, 6.852, 22.768], [9.417, 2.86, 24.349], [0.668, 9.264, 24.78], [9.287, 1.931, 20.774], [7.664, 4.011, 24.775], [5.914, 1.598, 22.768], [7.668, 1.571, 24.719], [2.75, 3.589, 16.189], [7.606, 4.606, 19.251], [5.917, 6.849, 22.77], [2.225, 8.507, 15.546], [5.916, 2.861, 24.349], [9.417, 4.329, 22.961], [9.423, 1.601, 22.766], [0.667, 5.446, 23.254], [2.42, 6.848, 22.77], [7.668, 10.694, 23.253], [8.964, 3.779, 17.873], [4.167, 4.013, 24.782], [7.205, 10.187, 17.277], [7.666, 5.446, 23.254], [4.167, 0.195, 23.259], [7.734, 3.252, 20.831], [6.262, 8.565, 19.497], [7.891, 5.694, 16.095], [9.915, 4.246, 14.937], [4.458, 0.318, 21.13], [2.42, 9.575, 22.962], [9.419, 8.113, 24.35], [8.59, 1.38, 18.948], [4.167, 6.821, 24.726], [0.668, 1.571, 24.726], [5.915, 4.327, 22.959], [0.946, 8.028, 20.506], [7.668, 9.262, 24.779], [9.177, 6.041, 18.918], [2.343, 4.737, 19.486], [3.823, 2.892, 17.821], [7.673, 5.958, 21.03], [4.149, 1.808, 15.565], [9.922, 2.187, 17.626], [0.542, 4.022, 13.467], [7.559, 4.213, 14.517], [2.441, 2.762, 19.606], [6.396, 2.931, 13.609], [1.725, 5.388, 12.852], [9.887, 6.261, 16.8], [6.22, 6.008, 18.791], [2.05, 5.429, 16.541], [4.592, 8.787, 17.456], [2.463, 10.521, 19.131], [1.257, 2.69, 17.35], [6.321, 7.826, 16.915], [5.223, 10.727, 13.46], [10.738, 0.347, 20.898], [0.718, 7.589, 17.636], [5.707, 1.806, 17.203], [7.587, 0.489, 21.081], [10.57, 7.004, 14.987], [4.119, 2.058, 13.454], [2.42, 1.191, 12.279], [3.032, 7.551, 18.923], [7.638, 0.165, 14.614], [4.107, 4.341, 14.766], [4.316, 3.47, 11.885], [10.419, 9.587, 14.711], [10.257, 10.541, 17.709]]}, "run_times": ["melt and quench of 2 cells with the learned potential PET-MAD, 64 runs (172 atoms): 2,257 to 5,533 s each on 4 vCPUs (AMD EPYC, Intel Xeon).", "r²SCAN relaxation, 128 runs (172 atoms): 308 to 2,374 s each on 16 vCPUs (AMD EPYC, Intel Xeon).", "HSE06 single point, 4 runs (172 atoms): 555 to 691 s each on 16 vCPUs (AMD EPYC)."]}